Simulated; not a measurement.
{"formula": "BaCa2BiAs", "space_group": "P4mm", "property": "refractive index and optical absorption", "method": {"name": "r²SCAN with spin–orbit coupling, by independent particles, with the shift that would give HSE06's gap without the coupling, and without excitons, local fields or phonons", "program": "dft", "known_error": "In our tests it missed 15 measured gaps of compounds of Tl, Pb or Bi by 0.4 eV on average, mostly too low, and eight refractive indices were 4% too high."}, "notes": ["Each transition is smeared by 0.1 eV, which limits how well an onset is placed.", "The remaining notes are on the crystal's structure and ground state.", "Without spin–orbit coupling, the gap in r²SCAN+rVV10 of a compound of Pb, Bi or Po can be far wider than the real one, as it is in PbTe and Bi₂Te₃.", "With spin–orbit coupling a gap in r²SCAN+rVV10 is usually too narrow, so it needn't be nearer the real one than the gap without."], "caution": "Some of these results are doubtful; see the notes after them.", "values": {"refractive_index_at_long_wavelengths": 2.73, "electronic_permittivity": 7.46, "refractive_index_at_589_nm": 3.69, "refractive_index_at_589_nm_by_polarisation": {"across c": 3.54, "along c": 3.97}, "birefringence_at_long_wavelengths": 0.075, "birefringence_at_589_nm": 0.426, "abbe_number": null, "onset_of_direct_absorption_at_1_per_μm_eV": 1.59, "onset_above_band_gap_eV": 0.13, "onset_of_direct_absorption_at_10_per_μm_eV": 2.08, "direct_absorption_at_589_nm_per_μm": 12, "efficiency_of_an_ideal_solar_cell_0.5_μm_thick_by_direct_absorption_percent": 28.1}, "structure": {"cell": {"a": 5.318, "c": 7.054}, "sites": [["Ba", "1a", 0, 0, 0], ["Ca", "2c", 0.5, 0, 0.4284], ["Bi", "1b", 0.5, 0.5, 0.1457], ["As", "1a", 0, 0, 0.5571]], "relaxed_in": "r²SCAN+rVV10", "starting_structure": "a calculated one from the Alexandria database"}, "ground_state": {"method": "r²SCAN+rVV10", "program": "dft", "energy_above_hull_meV_per_atom": 101, "magnetic_order": "none"}, "notes_on_the_results": {"notes": ["Every transition is moved up by 0.09 eV, which without the coupling would make the least direct gap 1.90 eV, as in HSE06. The coupling narrows r²SCAN's least direct gap by 0.40 eV, to 1.42 eV, which the shift makes 1.50 eV. It narrows r²SCAN's band gap by 0.32 eV, and the same change turns the 1.77 eV in HSE06 into 1.46 eV.", "Some polarisation reaches 1 per μm at 1.56 eV, and at 1.84 eV all of them do, a spread of 0.28 eV. By axis, it is first reached at 1.56 eV across c and 1.84 eV along c.", "Up to 9 eV, the mean ε₂, smoothed by 0.1 eV, has a peak of 10 at 3.2 eV.", "Light of 589 nm lies above the direct gap, so the index there is the real part of a complex one, which we haven't tested and which can change fast with the wavelength. The mean index rises by 0.0541 from 656 to 486 nm, for an Abbe number of 49.8, which doesn't count, since the crystal absorbs at or near those wavelengths.", "Sunlight (AM1.5G) offers 30.5 mA/cm² above the band gap of 1.46 eV, of which a film 500 nm thick on a mirror, with no reflection at its front, absorbs 26.3. With only the radiative loss of a perfect absorber with that gap, a film's efficiency would be 28.1%.", "Without the coupling, by the same functional and shift, absorption would reach 1 per μm at 1.93 eV, which is 0.16 eV above its band gap of 1.77 eV; the spread between polarisations would be 0.22 eV; at 589 nm the absorption would be 4.5 per μm and the index 3.54; a film's efficiency would be 21.8%."]}, "run_times": {"this_property": ["r²SCAN single point, 2 runs (5 atoms): 8 s (54 k-points) and 11 s (192 k-points) on 4 vCPUs (AMD EPYC).", "r²SCAN single point with band energies, 2 runs (5 atoms, 54 k-points): 7 s (bands at 7 k-points) and 12 s (bands at 40 k-points) on 4 vCPUs (AMD EPYC).", "HSE06 single point with band energies (5 atoms, 54 k-points, bands at 5 k-points): 16 s on 16 vCPUs (AMD EPYC).", "r²SCAN+SOC single point with band energies (5 atoms, 54 k-points, with a search for the band edges over many further k-points): 9 s on 16 vCPUs (AMD EPYC).", "r²SCAN+SOC single point with independent-particle optics (5 atoms, 108 k-points, 13,500-point k-mesh for the optics, 158 bands): 8.2 min on 16 vCPUs (AMD EPYC).", "r²SCAN single point with independent-particle optics (5 atoms, 108 k-points, 13,500-point k-mesh for the optics, 79 bands): 70 s on 16 vCPUs (AMD EPYC).", "r²SCAN single point with independent-particle optics (5 atoms, 96 k-points, 48-point k-mesh for the optics, 79 bands, k·p interpolation between the k-points): 33 s on 4 vCPUs (AMD EPYC).", "Together these used 2.7 vCPU-hours."]}}